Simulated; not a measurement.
{"film": "organosilicate glass (SiCOH) with CH₂ as a quarter of its bridges", "gas": "Kr", "method": "Plane-wave PAW DFT in VASP 6.6.1, at Γ, in fixed periodic cells with one neutral molecule or atom of the gas. The learned potential PET-MAD-S 1.6, with D3, proposed the sites and paths, and chose the optimiser's steps. Any structure here was then relaxed on r²SCAN+rVV10's own forces, with a cutoff of 400 eV and VASP's standard PAW datasets for most non-metals. Those settings also gave the vibrations, and leave multiple bonds such as N₂'s about 1% too long. Energies are single points at those structures, with more accurate datasets and a cutoff of 600 eV, in r²SCAN+rVV10, rev-vdW-DF2, PBE0-D3(BJ) and r²SCAN. The last lacks long-range dispersion, and any of them may prefer another site or path than the first's. Spin is assumed to be absent. Energies have no zero-point or thermal term, unless they say so.", "cells": "The film is modelled by 5 periodic cells, with no surface, which were chosen from 12 for a low energy and a wide gap. Each was built from chosen groups, with no dangling bond, by Wooten, Winer and Weaire's bond switching on our own rough springs, at a chosen 1.75 g/cm³, so its chemistry is assumed, and a deposited film has more defects. The learned potential PET-MAD-S 1.6 then relaxed each, with or without a brief anneal, and kept whichever of 50 or more local disturbances lowered it, and r²SCAN+rVV10 relaxed it to zero stress. This case tried 5 of them, with their atoms relaxed again in VASP.", "check_against_measurements": "This case has no verdict of its own. r²SCAN+rVV10's medians, with zero-point energy, were compared with measurements by marks that were set beforehand. Plain, melt-quenched amorphous SiO₂ passes, against silica glass. For He, Ne, H₂, O₂, Ar and N₂ the barriers to diffusion are off by 0.11 eV (14%) on average, and the permeabilities, at 200 to 1,000 °C, by a factor of 5. With Kr too, the permeabilities' activation energies are off by 0.16 eV (19%). Ar's barriers are too high, and O₂'s and N₂'s too low. SiO₂ of ordinary density that was built by bond switching is too open: its permeabilities are about 30 times too high, and their activation energies just miss their mark of 25%. A looser set of four barriers to diffusion, whose real films may differ from these cells, is off by 44%, and misses its mark of 35%. He's in amorphous ZrSiO₄ is within 1%, and water's is too low by under 10% in SiO₂ and by about a quarter in porous SiCOH, but H₂'s in hydrogenated carbon is six times too high. Against membranes that probably have pores or defects, with no mark, the activation energies of He and H₂ in SiC:H are six to eight times too high, and in the most methylated SiCOH, He's is about 20% too high and CO₂'s a third of the measured one. So a deposited film may pass a gas far more easily than these cells do.", "known_errors": "These are of the barrier to permeation in r²SCAN+rVV10, with percentages of the values' mean size. A case's cells scatter by 0.42 eV (37%) on average, as a standard deviation, so a median of five is itself rough. In cells of 22 films, nearly all of light elements, eight k-points or single points in a second code (our DFT code) each moved it by under 0.01 eV (under 1%) on average. Relaxing at the final settings moved it by 0.02 eV (1%), mostly through one cell that fell by a fifth. In the learned potential, eight copies of the cell with one molecule lowered it by 0.04 eV (3%) on average, and by up to 0.12 eV, in the 20 that converged. A harder search from another seed gave the same value, to 0.03 eV, in 24 of 28 cells, a lower one in two, a higher one in one, and no path in one. ", "film_alone": {"atoms_in_a_cell": {"Si": 32, "C": 16, "O": 48, "H": 32}, "density_g_per_cm3": 1.84, "median_gap_at_Γ_eV": {"r²SCAN+rVV10": 5.43, "rev-vdW-DF2": 4.61, "PBE0-D3(BJ)": 7.08, "r²SCAN": 5.59}}, "definitions": "A cell's path is the lowest that was found on which the gas can go on without end, in any one direction, through the periodic film. A window is a narrow place between two voids, and a top is a maximum of the energy along a path. The barrier to permeation is the highest top's energy minus the free gas's, and is negative where the whole path lies below that. The barrier to diffusion is that top's energy minus the cell's lowest site's, for a gas that has come to equilibrium among the sites. The gas has to stay whole, with no new covalent bond, though it may bind to a metal's ion, and H₂O, NH₃, HF and H₂ to any cation. Nothing here includes pinholes, cracks, grain boundaries, pores wider than a cell or transport after a reaction, any of which can carry far more in a real film. The potential searched the windows, dropping any hop in which the gas reacts, and it alone shows that a path joins up. DFT converged those of its tops that could be the highest, and their rivals, and then relaxed to both sides of the highest. A ring is a loop of the film's bonds at that top. The gas is followed in straight lines from the top to the minima on both sides, and may cross the smallest ring well before or after the top, which counts only if that ring is still whole. A larger ring is also named if one was found around the gas at the top. A top's lowest vibration is taken for the one along the path, and is left out. The gas's vibrations are harmonic, with the film held. One whose force constant is negative or under 0.05 eV/Å² is listed as soft, and is raised to that wherever it's used. The film's strain energy is that of its atoms as they stand, with the gas taken away, minus the relaxed film's. Two of the film's atoms count as bonded up to 0.33 Å beyond their covalent radii's sum, but not a metal to a metal, Si or Ge, nor two cations that only share an edge. A bond is listed as broken or made only if their distance also changes by more than 0.5 Å.", "cells_with_a_value": 5, "median_barrier_to_permeation_eV": {"r²SCAN+rVV10": 0.89, "rev-vdW-DF2": 1.07, "PBE0-D3(BJ)": 0.93, "r²SCAN": 1.18}, "methods_with_dispersion_agree_on_that": {"on_the_sign": true, "spread_eV": 0.18, "as_a_percent_of_r²SCAN+rVV10's": 20}, "median_barrier_to_diffusion_eV": {"r²SCAN+rVV10": 1.15, "rev-vdW-DF2": 1.29, "PBE0-D3(BJ)": 1.18, "r²SCAN": 1.22}, "r²SCAN+rVV10's_medians_with_the_gas's_zero-point_energy_eV": {"permeation": 0.91, "diffusion": 1.16}, "rough_permeability": {"about": "By transition-state theory at each cell's highest top alone: (kT/h) × (q_top/q_gas) × exp(−E/kT) × L²/(3V) ÷ RT. E is the barrier to permeation with no zero-point energy, L the path's repeat and V the cell's volume. q_top is the partition function of the gas's vibrations there, less the lowest, and q_gas the free ideal gas's in a unit volume, both from the bottoms of their wells. Every method takes r²SCAN+rVV10's vibrations. For a dilute gas, the flux through a film is this times the difference in pressure, divided by the thickness. It leaves out other paths and tops, tunnelling, the film's own motion and any change in the film on heating. It's therefore uncertain by a power of ten at best, and by many where the barrier is high, the film is cold or the cells differ. At 25 °C the median cell's lowest site would be half full at about 1e5 Pa, above which the gas isn't dilute and this may not hold.", "median_log10_of_mol_per_m_s_Pa": {"25 °C": {"r²SCAN+rVV10": -29.7, "rev-vdW-DF2": -32.3, "PBE0-D3(BJ)": -29.9, "r²SCAN": -34.2}, "200 °C": {"r²SCAN+rVV10": -24.0, "rev-vdW-DF2": -25.5, "PBE0-D3(BJ)": -24.0, "r²SCAN": -26.8}, "400 °C": {"r²SCAN+rVV10": -21.1, "rev-vdW-DF2": -22.0, "PBE0-D3(BJ)": -21.1, "r²SCAN": -23.1}}, "r²SCAN+rVV10's_in_each_cell": {"25 °C": [-39.6, -29.3, -22.6, -29.7, -41.6], "200 °C": [-30.2, -23.6, -19.5, -24.0, -31.6], "400 °C": [-25.5, -20.7, -17.8, -21.1, -26.5]}}, "by_cell": {"cell 1": {"search": "The potential tried 72 windows and relaxed 17 hops among 16 sites, in 11,018 force calls. The path repeats after 12.0 Å. DFT was run at 1 of its 5 tops, and at 1 of rival paths.", "highest_top": {"energy_above_the_free_gas_eV": {"r²SCAN+rVV10": 1.48, "rev-vdW-DF2": 1.6, "PBE0-D3(BJ)": 1.41, "r²SCAN": 1.74}, "r²SCAN+rVV10": {"it_is": "a converged saddle", "zero-point_energy_above_the_free_gas's_eV": 0.02, "gas's_wavenumbers_per_cm": [90, 170], "nearest_contacts_Å": "Kr···H 2.42, Kr···H 2.46, Kr···H 2.53, Kr···H 2.60, Kr···O 2.85, Kr···C 2.94", "gas's_Bader_charge": 0.01, "from_its_centre_to_the_untouched_film's_nearest_atom_Å": 1.6, "film's_largest_move_Å": "H 1.29", "film's_strain_energy_eV": 0.89, "film's_bonds_changed": "none", "film's_atoms_within_4_Å_of_that_centre": "H -2.09 -1.22 0.12; H 2.43 -0.26 0.25; H 0.37 -1.57 1.94; H -2.19 -0.01 1.40; O 1.07 2.30 -1.30; C -2.56 -0.98 1.07; O 0.71 0.33 -2.96; C 3.07 0.12 -0.55; H 1.05 2.18 2.07; Si 0.29 1.86 -2.66; Si 2.64 1.85 -1.04; C -0.12 -2.47 2.31; O -1.30 2.03 -2.46; H -1.76 -0.31 -2.99; H -0.27 3.47 0.68; Si -1.99 -2.30 2.20"}}, "barrier_to_diffusion_eV": {"r²SCAN+rVV10": 1.79, "rev-vdW-DF2": 1.88, "PBE0-D3(BJ)": 1.73, "r²SCAN": 1.81}, "the_step_across_that_top_in_r²SCAN+rVV10": {"gas's_move_Å": 6.7, "film's_largest_move_Å": 0.4, "smallest_ring_found_that_the_gas_passes_through": "Si₉C₃O₆", "larger_ring_found_around_the_gas_at_the_top": "Si₁₀C₃O₇", "top_above_the_minima_on_its_two_sides,_at_the_relaxations'_settings_eV": [1.81, 1.01]}}, "cell 2": {"search": "The potential tried 71 windows and relaxed 9 hops among 9 sites, in 8,536 force calls. The path repeats after 16.3 Å. DFT was run at 1 of its 4 tops, and at 0 of rival paths.", "highest_top": {"energy_above_the_free_gas_eV": {"r²SCAN+rVV10": 0.89, "rev-vdW-DF2": 1.07, "PBE0-D3(BJ)": 0.93, "r²SCAN": 1.18}, "r²SCAN+rVV10": {"it_is": "a converged saddle", "zero-point_energy_above_the_free_gas's_eV": 0.01, "gas's_wavenumbers_per_cm": [80, 150], "nearest_contacts_Å": "Kr···H 2.77, Kr···H 2.84, Kr···O 2.84, Kr···O 2.92, Kr···O 2.95, Kr···Si 3.12", "gas's_Bader_charge": 0.02, "from_its_centre_to_the_untouched_film's_nearest_atom_Å": 1.7, "film's_largest_move_Å": "H 1.33", "film's_strain_energy_eV": 0.62, "film's_bonds_changed": "none", "film's_atoms_within_4_Å_of_that_centre": "H 1.73 2.15 0.33; H 2.38 -1.55 0.11; O -1.37 0.75 -2.38; O 1.16 0.65 2.60; O -2.83 -0.59 -0.57; Si 1.87 -0.80 2.36; C 2.90 -0.90 0.82; O -1.51 -2.82 0.17; O 0.76 -1.99 2.42; O 1.09 1.62 -2.73; C 2.60 2.12 -0.33; Si -2.61 -0.28 -2.16; Si -2.98 -2.04 0.17; H -1.19 -2.09 -2.78; Si -0.29 1.26 -3.46; Si 3.64 0.58 -0.07; H -2.77 -1.08 2.37; Si 2.20 2.62 -2.06"}}, "barrier_to_diffusion_eV": {"r²SCAN+rVV10": 1.15, "rev-vdW-DF2": 1.29, "PBE0-D3(BJ)": 1.18, "r²SCAN": 1.19}, "the_step_across_that_top_in_r²SCAN+rVV10": {"gas's_move_Å": 7.6, "film's_largest_move_Å": 0.2, "smallest_ring_found_that_the_gas_passes_through": "Si₈C₂O₆", "top_above_the_minima_on_its_two_sides,_at_the_relaxations'_settings_eV": [0.93, 1.16]}}, "cell 3": {"search": "The potential tried 71 windows and relaxed 11 hops among 12 sites, in 8,192 force calls. The path repeats after 12.0 Å. DFT was run at 1 of its 3 tops, and at 0 of rival paths.", "highest_top": {"energy_above_the_free_gas_eV": {"r²SCAN+rVV10": 0.49, "rev-vdW-DF2": 0.54, "PBE0-D3(BJ)": 0.51, "r²SCAN": 0.75}, "r²SCAN+rVV10": {"it_is": "a converged saddle", "zero-point_energy_above_the_free_gas's_eV": 0.01, "gas's_wavenumbers_per_cm": [70, 130], "nearest_contacts_Å": "Kr···H 2.45, Kr···H 2.64, Kr···O 2.97, Kr···O 3.01, Kr···C 3.12, Kr···H 3.24", "gas's_Bader_charge": 0.01, "from_its_centre_to_the_untouched_film's_nearest_atom_Å": 1.58, "film's_largest_move_Å": "H 1.05", "film's_strain_energy_eV": 0.35, "film's_bonds_changed": "none", "film's_atoms_within_4_Å_of_that_centre": "H 2.08 0.47 1.20; H -0.75 -2.39 0.84; O -2.38 1.56 -0.85; O -2.59 -1.14 -1.03; C 3.02 0.47 0.66; H 2.01 -2.34 -0.98; Si -3.01 0.30 -1.65; H -3.13 -0.86 1.16; O 2.63 0.45 -2.21; C -1.21 -3.25 0.34; Si 3.06 1.44 -0.95; O -0.45 3.35 -0.98; O 2.07 2.74 -0.89; Si -2.06 -2.68 -1.21; Si -2.03 3.14 -0.80; C 3.07 -2.08 -1.15; O -1.10 -2.75 -2.52; H -0.37 -3.88 0.03; Si 3.77 -1.17 0.27"}}, "barrier_to_diffusion_eV": {"r²SCAN+rVV10": 0.78, "rev-vdW-DF2": 0.84, "PBE0-D3(BJ)": 0.82, "r²SCAN": 0.85}, "the_step_across_that_top_in_r²SCAN+rVV10": {"gas's_move_Å": 8.5, "film's_largest_move_Å": 0.9, "smallest_ring_found_that_the_gas_passes_through": "Si₈O₈", "larger_ring_found_around_the_gas_at_the_top": "Si₁₂C₃O₉", "top_above_the_minima_on_its_two_sides,_at_the_relaxations'_settings_eV": [0.79, 0.61]}}, "cell 4": {"search": "The potential tried 72 windows and relaxed 12 hops among 14 sites, in 11,382 force calls. The path repeats after 11.8 Å. DFT was run at 1 of its 2 tops, and at 0 of rival paths.", "highest_top": {"energy_above_the_free_gas_eV": {"r²SCAN+rVV10": 0.89, "rev-vdW-DF2": 0.98, "PBE0-D3(BJ)": 0.89, "r²SCAN": 1.15}, "r²SCAN+rVV10": {"it_is": "a converged saddle", "zero-point_energy_above_the_free_gas's_eV": 0.02, "gas's_wavenumbers_per_cm": [110, 150], "nearest_contacts_Å": "Kr···H 2.37, Kr···H 2.74, Kr···H 2.84, Kr···O 2.95, Kr···C 3.02, Kr···O 3.03", "gas's_Bader_charge": 0.02, "from_its_centre_to_the_untouched_film's_nearest_atom_Å": 1.83, "film's_largest_move_Å": "H 0.94", "film's_strain_energy_eV": 0.48, "film's_bonds_changed": "none", "film's_atoms_within_4_Å_of_that_centre": "H -1.58 -1.67 0.59; H 0.74 2.53 0.74; H -0.19 -2.71 0.84; O -1.49 0.60 -2.47; C -1.21 -2.50 1.19; O 2.43 -0.08 1.81; O 2.29 0.70 -1.89; C 1.77 2.49 0.38; Si 1.84 2.21 -1.45; O -1.82 2.58 -0.75; Si -1.15 2.17 -2.17; O 0.34 -1.08 3.09; O 0.40 2.49 -2.14; Si 2.92 1.44 1.39; Si -1.10 -1.80 2.89; O -2.89 -1.54 -1.78; Si 1.93 -0.84 3.16; Si -2.99 -0.04 -2.36; O 0.95 -0.91 -3.58; O -2.26 -0.68 3.10; Si 2.39 -0.30 -3.17"}}, "barrier_to_diffusion_eV": {"r²SCAN+rVV10": 1.15, "rev-vdW-DF2": 1.27, "PBE0-D3(BJ)": 1.18, "r²SCAN": 1.22}, "the_step_across_that_top_in_r²SCAN+rVV10": {"gas's_move_Å": 8.7, "film's_largest_move_Å": 0.6, "smallest_ring_found_that_the_gas_passes_through": "Si₈C₃O₅", "top_above_the_minima_on_its_two_sides,_at_the_relaxations'_settings_eV": [1.07, 1.14]}}, "cell 5": {"search": "The potential tried 71 windows and relaxed 9 hops among 16 sites, in 9,083 force calls. The path repeats after 12.0 Å. DFT was run at 1 of its 4 tops, and at 0 of rival paths.", "highest_top": {"energy_above_the_free_gas_eV": {"r²SCAN+rVV10": 1.59, "rev-vdW-DF2": 1.63, "PBE0-D3(BJ)": 1.61, "r²SCAN": 1.86}, "r²SCAN+rVV10": {"it_is": "a converged saddle", "zero-point_energy_above_the_free_gas's_eV": 0.02, "gas's_wavenumbers_per_cm": [130, 160], "nearest_contacts_Å": "Kr···H 2.43, Kr···H 2.48, Kr···O 2.78, Kr···H 2.79, Kr···H 2.82, Kr···H 2.85", "gas's_Bader_charge": 0.01, "from_its_centre_to_the_untouched_film's_nearest_atom_Å": 0.95, "film's_largest_move_Å": "H 1.98", "film's_strain_energy_eV": 0.82, "film's_bonds_changed": "none", "film's_atoms_within_4_Å_of_that_centre": "H 0.24 -0.08 2.41; H 2.31 -0.67 0.59; O -2.56 0.70 -0.80; H -0.33 -1.06 -2.55; H 0.01 -2.81 0.21; H 2.37 0.94 1.28; H -1.50 0.18 2.42; C -0.69 -0.44 2.84; C -0.48 -0.05 -2.94; O 2.33 0.30 -1.98; C 2.99 0.18 0.80; Si 1.07 0.99 -2.77; O 0.73 2.37 -1.98; Si -2.17 0.50 -2.40; C -0.76 -3.24 0.86; Si -0.87 -2.27 2.51; Si 3.52 0.67 -0.91; O -2.54 -2.69 -1.25"}}, "barrier_to_diffusion_eV": {"r²SCAN+rVV10": 1.89, "rev-vdW-DF2": 1.94, "PBE0-D3(BJ)": 1.93, "r²SCAN": 1.96}, "the_step_across_that_top_in_r²SCAN+rVV10": {"gas's_move_Å": 7.4, "film's_largest_move_Å": 0.1, "smallest_ring_found_that_the_gas_passes_through": "Si₉C₃O₆", "larger_ring_found_around_the_gas_at_the_top": "Si₁₁C₃O₈", "top_above_the_minima_on_its_two_sides,_at_the_relaxations'_settings_eV": [1.88, 1.88]}}}, "run_times": ["r²SCAN+rVV10 relaxation and vibrations of the free gas, in VASP (1 atoms): 47 s on 16 vCPUs (AMD EPYC).", "single points in r²SCAN+rVV10, then rev-vdW-DF2, then r²SCAN, then PBE0-D3(BJ), in VASP, 16 runs (1 to 129 atoms): 177 to 3,001 s each on 16 vCPUs (AMD EPYC, Intel Xeon).", "r²SCAN+rVV10 relaxation of the film alone, in VASP, 10 runs (128 atoms): 177 to 1,239 s each on 16 vCPUs (AMD EPYC, Intel Xeon).", "the search for sites and paths with the learned potential PET-MAD-S 1.6, 5 runs (129 atoms): 1,551 to 1,643 s each on 16 vCPUs (AMD EPYC, Intel Xeon).", "r²SCAN+rVV10 relaxation of the gas at a site, in VASP, 17 runs (129 atoms): 165 to 725 s each on 16 vCPUs (AMD EPYC, Intel Xeon).", "r²SCAN+rVV10 search for the saddle at a top, in VASP, 6 runs (129 atoms): 378 to 588 s each on 16 vCPUs (AMD EPYC, Intel Xeon).", "r²SCAN+rVV10 relaxations from both sides of the highest top, in VASP, 5 runs (129 atoms): 1,228 to 4,620 s each on 16 vCPUs (AMD EPYC).", "single points in r²SCAN+rVV10, in VASP, 10 runs (128 atoms): 287 to 506 s each on 16 vCPUs (AMD EPYC, Intel Xeon).", "r²SCAN+rVV10 vibrations of the gas in the held film, in VASP, 10 runs (129 atoms): 424 to 806 s each on 16 vCPUs (AMD EPYC, Intel Xeon)."]}